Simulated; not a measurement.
{"formula": "Y3AuGe3", "space_group": "C2/m", "property": "electric field gradients and quadrupole couplings", "method": {"name": "r²SCAN", "program": "dft", "known_error": "These runs use's own PAW data, which differ from the ground state's."}, "notes": ["The gradients are for atoms at rest. Vzz is the tensor's principal value of largest size. A coupling is the size of eQVzz/h, for the isotope's tabulated quadrupole moment Q (Stone, IAEA, INDC(NDS)-0833, 2021). A site's number counts its element's sites in the structure's order.", "Spin–orbit coupling is left out, which can move the gradients at and beside Au. In our tests it moved some heavy elements' by next to nothing, and Bi's in Bi₂Se₃ by over half."], "values": {"sites": {"Y1": {"Vzz_1e21_V_per_m2": 2.07, "asymmetry": 0.5}, "Y2": {"Vzz_1e21_V_per_m2": -1.27, "asymmetry": 0.79}, "Y3": {"Vzz_1e21_V_per_m2": -2.1, "asymmetry": 0.44}, "Au": {"Vzz_1e21_V_per_m2": 13.1, "asymmetry": 0.11, "Vzz_axis": "towards a neighbouring Ge", "isotope": "197Au", "quadrupole_coupling_size_MHz": 173, "highest_NQR_line_MHz": 86.9}, "Ge1": {"Vzz_1e21_V_per_m2": 9.22, "asymmetry": 0.28, "isotope": "73Ge", "quadrupole_coupling_size_MHz": 43.7, "highest_NQR_line_MHz": 7.23}, "Ge2": {"Vzz_1e21_V_per_m2": -10.3, "asymmetry": 0.25, "isotope": "73Ge", "quadrupole_coupling_size_MHz": 48.8, "highest_NQR_line_MHz": 8.1}, "Ge3": {"Vzz_1e21_V_per_m2": -9.1, "asymmetry": 0.62, "isotope": "73Ge", "quadrupole_coupling_size_MHz": 43.1, "highest_NQR_line_MHz": 6.96}}}, "structure": {"cell": {"a": 10.714, "b": 4.328, "c": 14.02, "beta": 110.06}, "sites": [["Y", "4i", 0.0304, 0, 0.3772], ["Y", "4i", 0.1031, 0, 0.9256], ["Y", "4i", 0.2399, 0, 0.2224], ["Au", "4i", 0.2576, 0, 0.6129], ["Ge", "4i", 0.3726, 0, 0.4574], ["Ge", "4i", 0.379, 0, 0.925], ["Ge", "4i", 0.4783, 0, 0.7739]], "relaxed_in": "r²SCAN", "starting_structure": "a calculated one from the Alexandria database"}, "ground_state": {"method": "r²SCAN", "program": "dft", "energy_above_hull_meV_per_atom": 31, "magnetic_order": "none"}, "notes_on_the_results": {"notes": ["By Löwdin's projections in the DFT code, Au's d orbitals hold 9.54 electrons, and dxy + dx²−y² − (dxz + dyz)/2 − dz² is −0.04, with z along the axis of Vzz. These counts move charge from anions to cations, so they compare only between sites with like neighbours, and to about 0.03 electron. A positive imbalance makes Vzz more positive, but uneven p orbitals, which aren't counted, often outweigh it.", "The gradient at Au is less sure than the known error says. Those of linear gold(I) were 11 to 38% too small, and those of square-planar gold(III) up to 1.9 mm/s off, most of all where the measured one is near zero.", "At Y1, Y2, Y3, Ge1, Ge2 and Ge3, a coarser mesh of k-points may change the gradient by up to a quarter, or by 0.04 × 10²¹ V/m² where it is small."]}, "run_times": {"this_property": ["r²SCAN single point with electric field gradients (14 atoms, 735 k-points): 2.8 min on 16 vCPUs (Intel Xeon).", "r²SCAN single point with electric field gradients on a coarser k-mesh as a check (14 atoms, 288 k-points): 2.3 min on 4 vCPUs (Intel Xeon).", "r²SCAN single point (14 atoms, 288 k-points): 23 s on 16 vCPUs (AMD EPYC).", "Together these used 60 vCPU-minutes."]}}